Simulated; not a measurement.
{"formula": "LaMn6GaGe5", "space_group": "Amm2", "property": "relaxed structure and formation energy", "method": {"name": "r²SCAN", "program": "dft", "known_error": "On magnetic metals in our tests, it missed measured formation enthalpies by 0.08 eV per atom and volumes by 2% on average. Its competing phases and elements may have used any of our builds. Put on one zero, their energies agreed within 0.13 meV per atom in nine of ten, but about one magnetic run in fifty ended in another state."}, "notes": ["A learned potential took the relaxation's first steps, and DFT finished it. No distortion of lower symmetry was looked for, except any that an order of spins or orbitals brings, so the crystal may be unstable against one.", "The hull is built from a list of measured and predicted phases of these elements, in the same method. Most of those were relaxed by a learned potential and then loosely by DFT, which in a few left the potential's cell as it was.", "In our tests the cohesive energies of 22 transition metals missed by 0.4 eV per atom on average, and a compound carries its elements' errors in proportion.", "The states at the Fermi level are averaged over about 0.1 eV.", "A label such as Mn1 counts that element's sites, in the structure's order.", "r²SCAN can give a metal moments that are too large, or that the real one lacks, and can choose the wrong order.", "r²SCAN's large moments on Mn made several metals' volumes over 5% too large in our tests."], "caution": "Some of these results are doubtful; see the notes after them.", "structure": {"cell": {"a": 8.263, "b": 5.488, "c": 9.503}, "sites": [["La", "2a", 0, 0, 0], ["Mn", "4c", 0.2593, 0, 0.4984], ["Mn", "8f", 0.2487, 0.2494, 0.2503], ["Ga", "2b", 0.5, 0, 0.6765], ["Ge", "2a", 0, 0, 0.3348], ["Ge", "2a", 0, 0, 0.6621], ["Ge", "2b", 0.5, 0, 0.3227], ["Ge", "4c", 0.3519, 0, 0.0029]], "relaxed_in": "r²SCAN", "before_relaxation": {"source": "a calculated one, made by putting other elements into a structure from the Materials Project or the Crystallography Open Database and relaxing it with the learned potential PET-OMat", "space_group": "P-6m2", "cell": {"a": 5.221, "c": 8.275}, "sites": [["La", "1a", 0, 0, 0], ["Mn", "6n", 0.5009, 0.4991, 0.2507], ["Ga", "1d", "1/3", "2/3", 0.5], ["Ge", "1c", "1/3", "2/3", 0], ["Ge", "1e", "2/3", "1/3", 0], ["Ge", "1f", "2/3", "1/3", 0.5], ["Ge", "2g", 0, 0, 0.3488]]}}, "values": {"formation_energy_eV_per_atom": -0.259, "energy_above_hull_meV_per_atom": 100, "cohesive_energy_eV_per_atom": 3.76, "band_gap_eV": 0.0, "states_at_fermi_level_per_eV_per_atom": 0.35, "unenhanced_sommerfeld_coefficient_mJ_per_K2_per_mol_of_atoms": 0.82, "density_g_per_cm3": 6.95, "volume_Å3_per_atom": 16.57, "magnetic_order": "antiferromagnetic", "kind_of_order_is_decided_in_this_method": true, "net_moment_μB_per_formula_unit": 0.0, "dimensions_of_bonding": 3, "is_polar": true, "nearest_neighbours_Å": {"Ge–Ge": 2.45, "Mn–Ge": 2.58, "Mn–Ga": 2.59, "La–Ge": 2.91}, "neighbours": {"La": "8 Ge at 2.91 to 3.21 Å and 12 Mn (8 at 3.43 and 4 at 3.48 Å)", "Mn1 and Mn2": "5 Ge at 2.58 to 2.89 Å, 1 Ga at 2.59 to 2.61 Å, 4 Mn at 2.73 to 2.76 Å and 2 La at 3.43 to 3.48 Å", "Ga": "6 Mn (4 at 2.59 and 2 at 2.61 Å) and 2 Ge at 3.08 Å", "Ge1 and Ge2": "6 Mn at 2.60 to 2.65 Å, 3 Ge at 3.11 to 3.20 Å and 3 La at 3.15 to 3.21 Å", "Ge3": "6 Mn (4 at 2.58 and 2 at 2.60 Å) and 2 Ga at 3.08 Å", "Ge4": "1 Ge at 2.45 Å, 6 Mn (4 at 2.85 and 2 at 2.89 Å) and 1 La at 2.91 Å"}, "lowest_mixture_of_other_formulas": [{"formula": "LaMn2Ge2", "space_group": "I4/mmm", "share_of_atoms": 0.385, "formation_energy_eV_per_atom": -0.653, "structure_is_from": "the Materials Project"}, {"formula": "Mn5Ge3", "space_group": "P6_3/mcm", "share_of_atoms": 0.369, "formation_energy_eV_per_atom": -0.193, "structure_is_from": "the Materials Project"}, {"formula": "MnGa", "space_group": "P4/mmm", "share_of_atoms": 0.154, "formation_energy_eV_per_atom": -0.236, "structure_is_from": "the Materials Project"}, {"formula": "Ge", "share_of_atoms": 0.092}], "energy_above_that_mixture_meV_per_atom": 100}, "notes_on_the_results": {"notes": ["The crystal's relaxation began in space group P-6m2 with 13 atoms in the primitive cell, and didn't keep that symmetry.", "The formation energy is relative to double hcp La, antiferromagnetic δ-Mn (lower in r²SCAN than its usual form), α-Ga and diamond Ge.", "No other structure of this formula was found to lie lower.", "A non-collinear magnetic order, of which none was calculated, is likely to be lower."]}, "run_times": {"relaxation_and_ground_state": ["The learned potential PET-OMat, first guess at the structure, which DFT may not use (13 atoms): 24 s on 4 vCPUs (AMD EPYC).", "r²SCAN single point, 5 runs (13 atoms, spin-polarised): from 19 s (75 k-points) to 38 s (288 k-points, light settings) on 4 vCPUs (AMD EPYC), summing to 2.3 min.", "r²SCAN single point, 16 runs (spin-polarised): from 10 s (13 atoms, 245 k-points, light settings) to 59 s (26 atoms, 243 k-points) on 16 vCPUs, summing to 6.9 min.", "r²SCAN relaxation, 5 runs (spin-polarised): from 15 s (13 atoms, 245 k-points, 2 steps) to 69 s (13 atoms, 486 k-points, 5 steps) on 16 vCPUs, summing to 3.7 min.", "r²SCAN single point with band energies (26 atoms, 224 k-points, bands at 116 k-points, spin-polarised): 1.8 min on 16 vCPUs (AMD EPYC).", "Together these used 3.5 vCPU-hours."]}}